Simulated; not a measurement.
{"material": "amorphous SiO₂/largely crystalline HfO₂ with an oxide layer of 50% Ba and 50% P", "family": "dipole layers between amorphous silica and largely crystalline hafnia", "design": {"dopant": "P", "codopant": "Ba", "share": 50}, "added_cations_1e14_per_cm2": {"Ba": 3.63, "P": 3.63}, "method": "Learned potentials made this structure. NEP89 quenched the two films, and PET-MAD relaxed them, and then, with every mass set to 25 u, melted the middle of the stack at 5000 K, held it at 3200 K for 4.5 ps, cooled it to 1400 K in 9 ps and then to 100 K, and relaxed it. r²SCAN at 500 eV (PAW, Γ point, dipole correction) then relaxed it for up to 12 steps, towards 0.12 eV/Å. Atoms tagged 0 stayed where the potentials put them, and those tagged 2 moved as one body. The undoped stacks' and crystalline oxides' values were calculated beforehand in the DFT code, with the same PAW files. A threshold shift is the vacuum step of a blank, which is the same stack with a layer of HfO₂, less this stack's. In trials with P alone, no chain of bonds joined the silica to the hafnia in 3 of 16 cells. The shift of such a cell is that of two separate faces with the oxide between them, and not of a bonded gate stack.", "check_against_measurements": "This method missed its check: for six elements, differences between mean shifts were 0.32 V off, where 0.25 was allowed and predicting no change gives 0.44. That supports a large change's direction, and not its size. The other quantities are unchecked. No measured shift was compared for Ba. No measured shift was compared for P.", "limits": "There is no silicon channel, gate metal or fixed charge, and the layer was put at the interface by hand. The potentials have no explicit long-range electrostatics. PET-MAD's energies favour large dipoles more than r²SCAN's do, so it probably exaggerates differences between layers. The slab's free faces can set its gap. The melt's height is fixed by an assumed volume for each oxide, which the added thickness mostly repeats.", "note": "This is one small glass. Its step scatters from glass to glass by 0.6 to 1.2 V, depending on the layer, so only the mean of many is a prediction. A state's shares are as the DFT code divides it among the atoms, and another division would give other shares.", "zero_of_the_shifts": "The blank only adds HfO₂ to HfO₂, which should shift nothing, yet its vacuum step lies 0.26 ± 0.05 V from that of the stack with no layer, for an unknown cause. So the zero of these shifts is unsure by about that much, and those from the blank were mostly more negative than the measured ones.", "threshold_shift_of_all_cells_V": {"mean": -0.84, "standard_error": 0.082, "cells": 128, "mean_from_the_stack_with_no_layer": -0.575}, "r2SCAN": {"vacuum_step_hafnia_less_silica_eV": -1.976, "slab_gap_eV": 3.305, "highest_filled_state_shares": {"O": 0.94, "Si": 0.05, "Hf": 0.0, "P": 0.0, "Ba": 0.01}, "lowest_empty_state_shares": {"O": 0.39, "Si": 0.0, "Hf": 0.6, "P": 0.0, "Ba": 0.0}, "threshold_shift_V": 0.406, "largest_force_left_eV_per_angstrom": 0.095, "dopants": {"Ba": {"effective_coordination_number": 4.44, "oxygen_bond_angstrom": 2.613, "share_of_its_oxygens_on_Si": 0.43, "share_of_its_oxygens_on_Hf": 0.43}, "P": {"effective_coordination_number": 3.93, "oxygen_bond_angstrom": 1.54, "share_of_its_oxygens_on_Si": 0.25, "share_of_its_oxygens_on_Hf": 0.56}}, "Si_O_Si_bridges": 43, "oxygens_on_one_Si": 10, "O_O_bonds": 0}, "structure_from_the_learned_potentials": {"cell_angstrom": [10.5, 10.5, 30.0], "elements": "O Si Si O O Si Si O O Si O O O O O O Si Si O O O O O Si O O O O O Si O O Si Si Si O O O O O Si O Si O O Si O Si O O O O O O Si Si Si O Si O Si O O O O O Si Si Si O O O O O O O Hf O O Hf Hf O Hf O Hf O O Hf O O O Hf O O Hf O Hf O O Hf O O O O Hf O O O Hf Hf O O O Hf O Hf O Hf O O O Hf O Hf O Hf O O O Hf O O Hf O O Hf O Hf O O O Hf O O P O O O Ba Ba O Ba O O O O P P O O P O O O Ba O", "tags": "0111011010010010000011001111000001011000110100110100011000110100110110001221211212112121121222211112112222122112222121112112211212111221221121221111111111111111111111", "positions_angstrom": [[3.617, 1.126, 7.342], [9.943, 4.238, 11.627], [10.062, 1.404, 11.922], [7.368, 0.773, 9.681], [2.63, 7.328, 5.515], [5.729, 6.326, 12.575], [2.058, 2.657, 11.183], [6.095, 4.151, 5.752], [7.202, 9.394, 12.42], [1.507, 3.139, 6.138], [9.418, 0.23, 5.969], [2.074, 8.246, 9.985], [2.141, 4.634, 5.899], [0.182, 6.115, 5.961], [5.784, 3.049, 10.215], [10.441, 2.784, 5.806], [6.279, 2.517, 5.942], [1.749, 6.162, 6.291], [7.219, 9.412, 6.82], [8.988, 1.961, 7.892], [1.227, 1.522, 12.082], [8.944, 4.687, 10.432], [2.459, 2.173, 5.241], [8.832, 9.543, 6.922], [5.446, 4.763, 12.165], [6.655, 7.843, 16.057], [9.132, 7.236, 10.95], [9.88, 5.491, 12.716], [9.32, 8.074, 6.525], [2.61, 7.685, 8.611], [4.846, 8.746, 6.282], [6.202, 2.205, 7.541], [6.778, 5.261, 6.742], [8.434, 9.526, 13.334], [9.443, 6.507, 6.897], [9.892, 1.082, 10.356], [5.481, 1.992, 12.566], [1.699, 2.822, 7.733], [9.465, 6.393, 8.528], [7.808, 2.2, 5.49], [8.871, 6.792, 12.496], [5.167, 7.275, 11.295], [3.26, 8.761, 6.058], [7.357, 6.397, 12.763], [5.09, 1.649, 5.226], [9.194, 1.832, 6.267], [2.625, 1.817, 9.879], [4.034, 10.013, 16.202], [9.324, 9.931, 8.42], [6.943, 6.362, 9.823], [3.969, 6.852, 8.924], [2.619, 8.9, 7.536], [6.53, 4.688, 8.242], [9.44, 2.851, 12.327], [5.1, 3.242, 11.719], [3.077, 2.262, 8.369], [6.088, 8.315, 7.188], [6.265, 6.781, 6.698], [8.554, 6.166, 9.84], [0.952, 3.881, 11.069], [3.602, 1.123, 5.711], [3.385, 3.341, 11.797], [8.343, 5.433, 6.398], [1.749, 6.509, 7.899], [9.558, 0.187, 12.904], [9.326, 8.086, 13.4], [5.746, 3.326, 8.619], [8.811, 0.842, 9.11], [5.446, 7.088, 9.703], [5.972, 8.356, 8.821], [3.092, 10.142, 5.208], [4.138, 3.494, 8.469], [1.118, 7.965, 18.937], [0.285, 7.92, 22.768], [0.334, 9.672, 24.723], [9.456, 9.688, 20.49], [1.7, 9.67, 23.248], [4.029, 2.336, 20.573], [8.199, 3.55, 19.138], [6.948, 2.663, 23.267], [10.467, 7.789, 20.611], [5.537, 0.918, 22.778], [5.562, 1.017, 20.736], [6.402, 2.793, 21.196], [9.54, 4.414, 24.359], [4.958, 6.65, 13.895], [8.392, 9.668, 24.788], [0.673, 4.668, 20.53], [7.299, 1.095, 19.445], [8.06, 4.413, 22.98], [3.678, 9.647, 17.685], [6.948, 6.164, 23.266], [3.135, 9.668, 24.783], [8.394, 6.167, 24.788], [1.699, 2.669, 23.246], [6.833, 6.355, 21.134], [5.826, 6.524, 17.551], [4.241, 9.77, 20.553], [6.22, 7.969, 18.945], [6.952, 9.665, 23.262], [1.406, 9.554, 21.106], [3.629, 7.489, 19.3], [5.578, 2.663, 24.739], [5.533, 4.413, 22.78], [1.698, 6.17, 23.248], [2.814, 7.92, 22.964], [9.534, 5.77, 20.751], [8.063, 7.915, 22.975], [9.538, 7.916, 24.358], [4.861, 4.373, 20.756], [2.975, 4.506, 19.573], [5.534, 7.909, 22.78], [8.393, 2.663, 24.792], [9.541, 0.917, 24.357], [5.579, 6.162, 24.739], [2.666, 9.349, 19.38], [0.283, 4.419, 22.767], [5.147, 7.715, 20.745], [9.664, 1.447, 18.818], [0.698, 5.174, 18.595], [0.336, 2.669, 24.724], [2.69, 2.516, 19.096], [6.691, 9.613, 21.073], [4.282, 4.417, 24.361], [5.578, 9.666, 24.729], [2.476, 6.188, 18.307], [1.491, 6.342, 21.126], [2.817, 0.918, 22.962], [5.804, 5.139, 19.157], [4.282, 7.916, 24.361], [4.05, 5.816, 17.094], [7.687, 5.85, 17.573], [0.238, 0.816, 20.6], [2.813, 4.422, 22.964], [0.334, 6.167, 24.725], [7.782, 9.343, 19.395], [0.288, 0.923, 22.766], [4.283, 0.916, 24.359], [4.221, 6.106, 21.367], [1.31, 2.691, 20.839], [8.065, 0.916, 22.972], [7.884, 5.587, 19.568], [3.136, 2.669, 24.775], [3.136, 6.17, 24.78], [1.979, 8.063, 15.241], [1.753, 0.715, 19.152], [4.428, 1.884, 18.042], [2.554, 2.983, 17.037], [3.367, 4.96, 14.496], [9.716, 7.348, 16.754], [8.827, 7.601, 19.275], [5.567, 0.008, 10.99], [7.99, 9.724, 14.947], [1.892, 7.015, 16.407], [4.802, 3.196, 15.821], [9.103, 2.156, 21.006], [8.513, 2.133, 19.585], [6.991, 9.321, 16.063], [3.372, 8.867, 15.25], [0.844, 9.033, 15.398], [3.919, 2.334, 16.632], [1.988, 7.285, 13.94], [7.752, 9.683, 17.344], [5.675, 10.123, 15.922], [1.253, 8.905, 12.034], [3.544, 1.014, 15.815]]}, "structure_after_r2SCAN": {"cell_angstrom": [10.5, 10.5, 30.0], "elements": "O Si Si O O Si Si O O Si O O O O O O Si Si O O O O O Si O O O O O Si O O Si Si Si O O O O O Si O Si O O Si O Si O O O O O O Si Si Si O Si O Si O O O O O Si Si Si O O O O O O O Hf O O Hf Hf O Hf O Hf O O Hf O O O Hf O O Hf O Hf O O Hf O O O O Hf O O O Hf Hf O O O Hf O Hf O Hf O O O Hf O Hf O Hf O O O Hf O O Hf O O Hf O Hf O O O Hf O O P O O O Ba Ba O Ba O O O O P P O O P O O O Ba O", "tags": "0111011010010010000011001111000001011000110100110100011000110100110110001221211212112121121222211112112222122112222121112112211212111221221121221111111111111111111111", "positions_angstrom": [[3.617, 1.126, 7.342], [9.99, 4.248, 11.591], [10.149, 1.436, 11.841], [7.484, 0.822, 9.812], [2.63, 7.328, 5.515], [5.832, 6.344, 12.581], [2.109, 2.695, 11.162], [6.095, 4.151, 5.752], [7.248, 9.355, 12.519], [1.507, 3.139, 6.138], [9.418, 0.23, 5.969], [2.094, 8.262, 9.98], [2.141, 4.634, 5.899], [0.182, 6.115, 5.961], [5.801, 3.09, 10.222], [10.441, 2.784, 5.806], [6.279, 2.517, 5.942], [1.749, 6.162, 6.291], [7.219, 9.412, 6.82], [8.988, 1.961, 7.892], [1.299, 1.564, 12.079], [8.961, 4.702, 10.432], [2.459, 2.173, 5.241], [8.832, 9.543, 6.922], [5.468, 4.777, 12.239], [6.89, 8.217, 16.056], [9.175, 7.255, 10.932], [9.982, 5.5, 12.684], [9.32, 8.074, 6.525], [2.61, 7.685, 8.611], [4.846, 8.746, 6.282], [6.202, 2.205, 7.541], [6.778, 5.261, 6.742], [8.564, 9.547, 13.289], [9.443, 6.507, 6.897], [10.045, 1.14, 10.266], [5.457, 1.991, 12.558], [1.699, 2.822, 7.733], [9.465, 6.393, 8.528], [7.808, 2.2, 5.49], [8.963, 6.793, 12.475], [5.208, 7.252, 11.297], [3.26, 8.761, 6.058], [7.463, 6.35, 12.717], [5.09, 1.649, 5.226], [9.194, 1.832, 6.267], [2.661, 1.816, 9.882], [4.38, 10.366, 16.022], [9.324, 9.931, 8.42], [6.961, 6.369, 9.809], [3.969, 6.852, 8.924], [2.619, 8.9, 7.536], [6.53, 4.688, 8.242], [9.492, 2.854, 12.285], [5.118, 3.267, 11.728], [3.077, 2.262, 8.369], [6.088, 8.315, 7.188], [6.265, 6.781, 6.698], [8.566, 6.178, 9.84], [0.987, 3.896, 11.011], [3.602, 1.123, 5.711], [3.415, 3.408, 11.767], [8.343, 5.433, 6.398], [1.749, 6.509, 7.899], [9.655, 0.163, 12.742], [9.428, 8.085, 13.395], [5.746, 3.326, 8.619], [8.876, 0.857, 9.116], [5.453, 7.082, 9.698], [5.972, 8.356, 8.821], [3.092, 10.142, 5.208], [4.138, 3.494, 8.469], [1.648, 8.361, 18.88], [0.803, 8.318, 22.689], [0.852, 10.07, 24.644], [9.972, 10.089, 20.367], [2.218, 10.068, 23.169], [4.559, 2.704, 20.428], [8.728, 3.982, 19.08], [7.466, 3.061, 23.187], [10.98, 8.194, 20.519], [6.055, 1.316, 22.699], [6.098, 1.42, 20.65], [6.911, 3.189, 21.12], [10.058, 4.812, 24.279], [5.168, 6.764, 13.93], [8.91, 10.065, 24.709], [1.123, 5.048, 20.466], [7.84, 1.514, 19.365], [8.578, 4.811, 22.901], [4.102, 9.952, 17.515], [7.466, 6.562, 23.187], [3.653, 10.066, 24.703], [8.912, 6.565, 24.709], [2.217, 3.067, 23.166], [7.341, 6.754, 21.068], [6.204, 6.856, 17.515], [4.772, 10.168, 20.435], [6.766, 8.29, 18.914], [7.47, 10.063, 23.183], [1.926, 9.952, 21.025], [4.172, 7.865, 19.189], [6.096, 3.061, 24.66], [6.051, 4.811, 22.701], [2.216, 6.568, 23.169], [3.332, 8.318, 22.885], [10.016, 6.199, 20.68], [8.581, 8.313, 22.896], [10.056, 8.314, 24.279], [5.33, 4.762, 20.698], [3.456, 4.892, 19.52], [6.052, 8.307, 22.7], [8.911, 3.061, 24.712], [10.059, 1.315, 24.278], [6.097, 6.56, 24.66], [3.191, 9.745, 19.276], [0.801, 4.816, 22.688], [5.652, 8.104, 20.675], [10.202, 1.89, 18.736], [1.152, 5.538, 18.53], [0.854, 3.067, 24.645], [3.18, 2.917, 18.998], [7.222, 10.01, 20.989], [4.8, 4.815, 24.281], [6.096, 10.064, 24.65], [2.913, 6.586, 18.26], [1.983, 6.714, 21.032], [3.335, 1.316, 22.883], [6.284, 5.505, 19.118], [4.8, 8.314, 24.281], [4.438, 6.122, 17.052], [8.096, 6.241, 17.476], [0.755, 1.206, 20.512], [3.331, 4.82, 22.885], [0.852, 6.565, 24.646], [8.271, 9.724, 19.295], [0.806, 1.321, 22.687], [4.801, 1.314, 24.28], [4.722, 6.506, 21.306], [1.834, 3.076, 20.77], [8.583, 1.314, 22.892], [8.369, 6.031, 19.474], [3.654, 3.066, 24.696], [3.654, 6.568, 24.7], [2.341, 8.386, 15.12], [2.263, 1.102, 19.068], [4.867, 2.209, 17.895], [2.995, 3.357, 16.947], [3.514, 5.152, 14.504], [10.08, 7.645, 16.554], [9.355, 8.005, 19.142], [5.649, -0.007, 11.041], [8.345, 9.93, 14.903], [2.302, 7.427, 16.356], [5.203, 3.496, 15.659], [9.63, 2.576, 20.932], [9.045, 2.56, 19.507], [7.283, 9.677, 16.0], [3.691, 9.247, 15.058], [1.169, 9.327, 15.201], [4.331, 2.662, 16.502], [2.319, 7.524, 13.876], [8.006, 10.118, 17.273], [6.013, 10.507, 15.713], [1.311, 9.012, 11.995], [3.855, 1.367, 15.702]]}, "run_times": ["melt and quench of 2 cells with the learned potential PET-MAD, 64 runs (166 atoms): 2,567 to 7,205 s each on 4 vCPUs (AMD EPYC, Intel Xeon).", "r²SCAN relaxation, 128 runs (166 atoms): 124 to 1,775 s each on 16 vCPUs (AMD EPYC, Intel Xeon).", "HSE06 single point, 4 runs (166 atoms): 391 to 830 s each on 16 vCPUs (AMD EPYC)."]}